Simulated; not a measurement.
{"step": "Mo(NH3)P(PF3)* → MoP(PF3)* + NH3*", "face": "β-Mo₂N(001)", "about": "Part of a network of reactions for the thermal atomic layer deposition of Mo2N on itself. The slab was cut from the crystal at rev-vdW-DF2's lattice (a = 4.244, c = 7.987 Å), and is 10.3 Å thick, with its lowest 67% of atoms held and Mo and N outermost. In rev-vdW-DF2 it had the lowest surface energy of 12 endings with the film's own formula, of 8 low-index faces that aren't polar, each in its smallest cell. In rev-vdW-DF2's tests of this slab with Cl, CO and an adatom, a finer k-mesh than the energies' moved an energy of adsorption by up to 0.03 eV (1.3%), a wider cell (where the site was the same) by 0.01 eV (0.4%), and more held layers by 0.01 eV (0.6%), where the percentages are of those energies' mean size. In rev-vdW-DF2 3.5% of the bulk crystal's phonon modes are imaginary, down to 125i cm⁻¹, so it may distort, though this slab didn't. By that functional's static energies this ending would take up more N wherever the film is stable, so a lone fragment here binds to a face that would probably be partly covered. Vibrations are taken on a rigid slab, so by the reduced mass the stretch of a bond to one of its N, other than H's, can be a quarter or more too low. The film is taken to be this form of the crystal, though it may grow in another, or be amorphous.", "method": "Plane-wave PAW DFT in our DFT code. rev-vdW-DF2 made the structures and vibrations, from starts that learned potentials proposed, and r²SCAN+rVV10, optB88-vdW and RPBE are single points on those structures. optB88-vdW is close kin to rev-vdW-DF2, so their agreement shows little, and RPBE has no dispersion, so it binds large fragments too weakly. A star marks what is adsorbed. Each fragment is alone in its cell on a clean face, where a film that grows is crowded and rough. Energies are electronic, with no zero-point energy unless they say so. The slab is Mo72N36, with its lowest 72 atoms held, in a cell of 1.08 nm² by 27.5 Å, with a dipole correction. Its k-mesh is 2×2 shifted for structures and 3×3 shifted for energies, which are extrapolated from a Gaussian smearing of 0.2 eV. Each energy had a search for lower electronic states. rev-vdW-DF2's also tested for a magnet, and the other methods have spin only where it found one. Wavenumbers are with the slab held still, so by the reduced mass the stretch of a bond to one of its atoms is too low, by up to about half where that atom is much the lighter. Reactants and products are each at their lowest found, and apart, from runs that aren't among those timed here. Atoms count as bonded within 1.22 times the sum of their covalent radii plus 0.1 Å, and hollows of different stacking aren't told apart.", "search": "The learned potential PET-MAD began 18 scans and 40 guesses with the bonds half made, and refined the lowest, which it also tried at 24 other places. Another learned potential climbed from 32 copies of the lowest tops. DFT tried 2 of the lowest paths, and a lower one may exist. Moves between sites and conformers are taken to be faster than the step. One calculator jumped between all these structures, which is the likely cause of any warning on its trajectory's energy.", "known_errors": ["Against 15 barriers of small molecules on Ru, Rh, Ir and NiAl, derived from measurements (three are those of functionals that match molecular beams, one of them RPBE), the mean absolute error was 0.41 eV (46% of the mean size) in rev-vdW-DF2, 0.50 (55%) in r²SCAN+rVV10, 0.35 (39%) in optB88-vdW and 0.16 (18%) in RPBE. On average rev-vdW-DF2 put the 7 from the gas 0.56 eV (77%) too low, the 5 splittings on the surface 0.29 eV (31%) too low and the 3 recombinations 0.28 eV (22%) too high. In rev-vdW-DF2, 29 differences between them of over 0.2 eV (0.87 on average) were 58% off, and 86% had the right sign. So rev-vdW-DF2 missed our pass mark (0.2 eV and 25%, with differences under 50% off and 85% right in sign). RPBE met it. Trends between faces are barely tested. No measured case had a halogen, a precursor or a large ligand, or was on Mo or a silicide.", "In all 26 whole reactions that were checked against tabulated enthalpies (of metal halides, carbonyls and RuO₄), all four methods put the way from the gaseous precursor to the film too far uphill, by a mean 1.6 to 1.9 eV a molecule (47% to 57% of the mean size). Their spread doesn't show this error, and how it's shared among the steps is unknown.", "A random 162 steps were searched again on PET-MAD alone, about three times as hard and from another seed. In rev-vdW-DF2 its top was over 0.1 eV lower (about 14% of a typical barrier) in 24, and that much higher in 11. Only 10 of the lower ones were converged saddles that lead to the products, and those were at most 0.5 eV lower.", "As a test of the program alone, VASP made r²SCAN+rVV10 single points on the same structures for 1099 steps of smaller fragments without spin. Its barriers differed from our DFT code's by a mean 0.004 eV (0.6% of their mean size), and by at most 0.03."], "outcome": "The top is a saddle that was converged on DFT's forces, with a negative curvature along its mode. DFT relaxations from its two sides gave the structures before and after it. Those could stop at 0.05 eV/Å, so either may be a shelf and no true minimum.", "top_above_the_reactants_eV": {"rev-vdW-DF2": 0.71, "r²SCAN+rVV10": 0.72, "optB88-vdW": 0.68, "RPBE": 0.72, "range": "0.04 eV, 6% of their mean size (0.04 eV without RPBE)"}, "reaction_energy_eV": {"rev-vdW-DF2": 0.01, "r²SCAN+rVV10": 0.06, "optB88-vdW": 0.01, "RPBE": 0.16, "range": "0.15 eV, of values near zero (0.05 eV without RPBE)", "signs": "too near zero to tell"}, "rates": {"about": "By transition-state theory, at kT/h over the highest in free energy of the top and the two sides, with no tunnelling, diffusion or count of equivalent paths. Where two fragments meet, a constant is per site, and is to be multiplied by both coverages. The adsorbate's atoms vibrate harmonically on a rigid slab, with imaginary modes and those under 50 cm⁻¹ raised to that, which understates the entropy of what is loosely bound.", "°C": [200, 300, 400], "forward": {"rev-vdW-DF2_zero_point_change_to_the_top_eV": -0.06, "rev-vdW-DF2_prefactor_over_the_top_at_300_°C_per_s": "2.6e+13", "log10_rate_constant_per_s": {"rev-vdW-DF2": [6.4, 7.7, 8.6], "r²SCAN+rVV10": [6.3, 7.6, 8.5], "optB88-vdW": [6.7, 8.0, 8.8], "RPBE": [6.3, 7.6, 8.5], "range": [0.4, 0.4, 0.3], "range_without_RPBE": [0.4, 0.4, 0.3]}}, "backward": {"rev-vdW-DF2_zero_point_change_to_the_top_eV": -0.06, "rev-vdW-DF2_prefactor_over_the_top_at_300_°C_per_s": "2.6e+13", "log10_rate_constant_per_s": {"rev-vdW-DF2": [6.6, 7.8, 8.7], "r²SCAN+rVV10": [6.9, 8.1, 9.0], "optB88-vdW": [6.8, 8.1, 8.9], "RPBE": [8.1, 9.1, 9.8], "range": [1.5, 1.3, 1.1], "range_without_RPBE": [0.3, 0.3, 0.3]}}}, "in_rev-vdW-DF2": {"apart": {"Mo(NH3)P(PF3)*": "Mo to 4 Mo and 1 N; F to 1 Mo (×2); P to 4 Mo", "MoP(PF3)*": "Mo to 3 Mo and 1 N; F to 1 Mo (×2); P to 4 Mo", "NH3*": "N to 1 Mo"}, "along_the_path": {"before": {"eV_against_the_top_on_the_structures_mesh": -0.7, "parting_Mo1–N6_Å": 2.29, "bonded": "Mo to 4 Mo and 1 N; F to 1 Mo (×2); P to 4 Mo"}, "top": {"eV_against_the_top_on_the_structures_mesh": 0.0, "parting_Mo1–N6_Å": 2.85, "bonded": "Mo to 3 Mo and 1 N; F to 1 Mo; P to 4 Mo"}, "after": {"eV_against_the_top_on_the_structures_mesh": -0.51, "parting_Mo1–N6_Å": 3.41, "bonded": "Mo to 3 Mo and 1 N; F to 1 Mo (×2); N to 1 Mo; P to 4 Mo"}}, "at_the_top": {"bonds_to_the_slab_Å": {"Mo1–N(s)": [2.04], "Mo1–Mo(s)": [2.39, 2.97, 2.99], "F2–Mo(s)": [2.29], "P10–Mo(s)": [2.54, 2.58, 2.6, 2.66]}, "own_bonds_Å": {"Mo1–P3": 2.27, "F2–P3": 1.76, "P3–F4": 1.61, "P3–F5": 1.67, "Mo1–P10": 2.45}, "bader_charge_e": -0.86, "bader_charges_e": {"Mo1": 0.63, "F2": -0.79, "P3": 1.68, "F4": -0.8, "F5": -0.81, "N6": -1.08, "P10": -0.79}, "work_function_eV": {"clean": 4.15, "with_it": 4.16}, "d_band_centre_of_the_bonded_atoms_when_clean_eV": -0.32, "largest_move_of_a_slab_atom_Å": 0.26, "wavenumbers_cm-1": "225i 38i 50 70 84 100 123 131 148 154 207 213 234 238 274 308 316 333 342 400 419 480 575 738 1122 1583 1591 3301 3409 3411", "structure_Å": "Mo1 0.00 0.00 1.62; F2 0.74 -3.43 1.96; P3 -0.33 -2.10 2.40; F4 -0.22 -2.57 3.94; F5 -1.59 -3.16 2.11; N6 -1.91 1.94 2.46; H7 -2.91 1.72 2.45; H8 -1.81 2.96 2.45; H9 -1.56 1.62 3.38; P10 2.37 0.51 1.31; Mo(s) 1.01 -0.98 -0.31; N(s) -0.69 0.71 -0.17; Mo(s) -2.11 -0.95 -0.24; Mo(s) 1.05 2.11 -0.21; Mo(s) 0.92 -3.90 -0.27; Mo(s) 3.90 2.03 -0.25; Mo(s) 3.90 -0.79 -0.25"}}, "doubts": ["Some of these results are doubtful; see the notes after them."], "notes_on_the_results": {"doubts": ["NH3* had the program's warning on its electronic state: density in vacuum."]}, "run_times": ["a search for a fragment's poses with the learned potential PET-MAD (118 atoms): 1,678 s on 16 vCPUs (Intel Xeon).", "a search for a step's saddles with the learned potential PET-MAD (118 atoms): 1,982 s on 16 vCPUs (AMD EPYC).", "rev-vdW-DF2 search for a saddle and its ends in our DFT code, with the learned potential PET-MAD choosing the steps (118 atoms): 1,304 s on 16 vCPUs (AMD EPYC).", "rev-vdW-DF2 relaxation of a slab in our DFT code (108 atoms): 56 s on 16 vCPUs (AMD EPYC).", "rev-vdW-DF2 single point on a slab in our DFT code, with a search for lower electronic states, 3 runs (108 to 118 atoms): 31 to 1,487 s each on 16 vCPUs (AMD EPYC, Intel Xeon).", "r²SCAN+rVV10 single point on a slab in our DFT code, with a search for lower electronic states, 2 runs (108 to 118 atoms): 227 to 307 s each on 16 vCPUs (AMD EPYC).", "optB88-vdW single point on a slab in our DFT code, with a search for lower electronic states, 2 runs (108 to 118 atoms): 95 to 286 s each on 16 vCPUs (Intel Xeon).", "RPBE single point on a slab in our DFT code, with a search for lower electronic states, 2 runs (108 to 118 atoms): 122 to 128 s each on 16 vCPUs (Intel Xeon).", "searches for saddles and their ends with a learned potential, and not DFT (118 atoms): 28 s on one shared H100.", "rev-vdW-DF2 force constants of an adsorbate by finite differences in our DFT code, 2 runs (118 atoms): 680 to 1,024 s each on 16 vCPUs (AMD EPYC, Intel Xeon)."]}